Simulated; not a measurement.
{"formula": "Zr3AlB4", "space_group": "Pmmm", "property": "plasma frequency and Fermi velocity", "method": {"name": "r²SCAN", "program": "The DFT code and BoltzTraP2 26.3.1", "known_error": "In our tests on 28 metals, its plasma frequencies missed the measured ones by 13% in the median and were mostly too high, most of all in the magnets Fe and FeSn, at 1.7 and 2.6 times the measured."}, "notes": ["BoltzTraP2 interpolated the bands from 880 irreducible k-points. The sums over the Fermi surface are at 300 K, without spin–orbit coupling. The plasma frequency is Drude's, unscreened. All electrons are taken to have one mean free path λ, which isn't calculated. Correlations that make electrons heavier are left out."], "structure": {"cell": {"a": 3.18, "b": 3.585, "c": 8.684}, "sites": [["Zr", "1a", 0, 0, 0], ["Zr", "2s", 0.5, 0, 0.3096], ["Al", "1g", 0, 0.5, 0.5], ["B", "2r", 0, 0.5, 0.2112], ["B", "2t", 0.5, 0.5, 0.1087]], "relaxed_in": "r²SCAN", "starting_structure": "a calculated one from the Open Quantum Materials Database"}, "values": {"plasma_frequency_eV": 3.53, "rms_fermi_velocity_1e5_m_per_s": 4.78, "resistivity_times_mean_free_path_1e-16_ohm_m2": 20.0, "lowest_plasma_frequency_eV": 3.01, "highest_plasma_frequency_eV": 3.88, "resistivity_times_mean_free_path_along_best_axis_1e-16_ohm_m2": 16.3, "resistivity_times_mean_free_path_along_worst_axis_1e-16_ohm_m2": 27.1}, "ground_state": {"method": "r²SCAN", "program": "dft", "energy_above_hull_meV_per_atom": 73, "magnetic_order": "none"}, "notes_on_the_results": {"notes": ["The plasma frequency is 3.88 eV along b, 3.64 along a and 3.01 along c, with a root mean square of 3.53. On their own k-mesh, these sums have 0.26 states per eV and atom at the Fermi level.", "The resistivity times λ is 16.3 × 10⁻¹⁶ Ω m² along b, 19.2 along a and 27.1 along c, with a harmonic mean of 20.0."]}, "run_times": {"this_property": ["r²SCAN single point with band energies (8 atoms, 432 k-points, bands at 138 k-points): 10 s on 4 vCPUs (AMD EPYC).", "r²SCAN single point with band energies, 4 runs (8 atoms, 432 k-points): from 5 s (bands at 320 k-points) to 10 s (bands at 880 k-points) on 16 vCPUs (AMD EPYC), summing to 30 s.", "BoltzTraP2, band interpolation and Boltzmann transport, 3 runs (8 atoms, 4 bands): from 5 s (138 irreducible k-points) to 6 s (880 irreducible k-points) on 4 vCPUs (AMD EPYC), summing to 17 s.", "Together these used 9.8 vCPU-minutes."]}}